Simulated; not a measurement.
{"formula": "K2MnNb6Cl18", "space_group": "R-3", "property": "dielectric response", "method": {"name": "r²SCAN+U (U = 1.7 eV on Mn) finite displacements for the vibrations and the Born charges, by forces and Berry phases, and HSE06 perturbation theory for the electronic permittivity, at 0 K, in its magnetic order", "program": "dft", "known_error": "In our tests of this method on magnetic insulators in which HSE06 gave a value, most of them with a U, the electronic permittivity was typically 5% from the measured one (12 crystals, whose mean errors reached 10%), and the static one typically 7% (15, many measured at room temperature, whose mean errors reached 21%)."}, "notes": ["Perturbation theory here doesn't take r²SCAN with spin, so the electronic permittivity is HSE06's, on the same structure.", "The indices and the reflectance, at normal incidence, hold well below the gap and above the vibrations, and the polarisability is by Clausius and Mossotti's relation. A single permittivity is a mean over directions, and the single index and the reflectance follow from the mean electronic permittivity. The principal indices are listed lowest first, and the birefringence is their spread.", "Tensors have x along a and y in the plane of a and b, and a Born tensor is that of the atom at its site's listed position, with a row for each direction of the field. An element's sites are numbered in the structure's order.", "The listed frequencies are harmonic, at Γ and transverse, with each degenerate set given once. Stability away from Γ wasn't calculated.", "The remaining notes are on the crystal's structure and ground state.", "In our tests on five chlorides and bromides, the gap in r²SCAN with a U was up to 1.5 eV too narrow.", "r²SCAN+U can choose the wrong magnetic order, or give one to a crystal that really has none."], "caution": "Some of these results are doubtful; see the notes after them.", "values": {"static_permittivity": 9.53, "electronic_permittivity": 4.41, "ionic_permittivity": 5.12, "refractive_index": 2.1, "principal_refractive_indices": [2.094, 2.102, 2.102], "birefringence": 0.007, "reflectance_below_the_gap": 0.126, "electronic_polarisability_Å3_per_formula_unit": 79.2, "static_permittivity_tensor": [[9.68, 0, 0], [0, 9.68, 0], [0, 0, 9.22]], "electronic_permittivity_tensor": [[4.42, 0, 0], [0, 4.42, 0], [0, 0, 4.39]], "born_charges_e": [{"site": "K", "mean": 1.46, "tensor": [[1.42, 0.07, 0], [-0.07, 1.42, 0], [0, 0, 1.54]]}, {"site": "Mn", "mean": 3.18, "tensor": [[2.98, -0.81, 0], [0.81, 2.98, 0], [0, 0, 3.57]]}, {"site": "Nb", "mean": 1.98, "tensor": [[1.53, -0.3, -0.23], [-0.4, 2.49, 0.75], [-0.26, 0.79, 1.91]]}, {"site": "Cl1", "mean": -1.4, "tensor": [[-1.73, 0.47, -0.95], [0.3, -1.0, 0.43], [-0.89, 0.46, -1.47]]}, {"site": "Cl2", "mean": -0.8, "tensor": [[-0.42, 0.06, -0.17], [0, -0.78, 0.65], [-0.06, 0.6, -1.19]]}, {"site": "Cl3", "mean": -0.8, "tensor": [[-0.32, -0.28, 0.15], [-0.19, -1.71, 0.21], [0.11, 0.05, -0.36]]}], "infrared_active_frequencies_cm-1": [58, 75, 103, 108, 109, 119, 130, 142, 146, 149, 155, 160, 175, 179, 203, 209, 233, 233, 248, 252, 273, 275, 326, 333, 336, 339], "permittivity_that_each_adds": [1.89, 0.52, 0.21, 0.29, 0.02, 0.06, 0.12, 0.17, 0.19, 0.04, 0.03, 0.29, 0.11, 0.01, 0.27, 0.34, 0.03, 0.11, 0.0, 0.0, 0.05, 0.1, 0.01, 0.08, 0.19, 0.0], "other_optical_frequencies_cm-1": [57, 63, 70, 79, 114, 127, 136, 141, 148, 153, 154, 165, 166, 173, 175, 201, 228, 229, 263, 265, 282, 283, 311, 352, 364, 369], "highest_polar_longitudinal_frequency_cm-1": 350}, "structure": {"cell": {"a": 9.226, "c": 25.384}, "sites": [["K", "6c", 0, 0, 0.2775], ["Mn", "3a", 0, 0, 0], ["Nb", "18f", 0.0426, 0.2007, 0.5469], ["Cl", "18f", 0.0293, 0.2436, 0.9413], ["Cl", "18f", 0.0496, 0.2355, 0.389], ["Cl", "18f", 0.0504, 0.2445, 0.1675]], "relaxed_in": "r²SCAN+U (U = 1.7 eV on Mn)", "starting_structure": "a calculated one from the Materials Project"}, "ground_state": {"method": "r²SCAN+U", "program": "dft", "energy_above_hull_meV_per_atom": 0, "magnetic_order": "ferromagnetic", "kind_of_order_is_decided_in_this_method": false}, "notes_on_the_results": {"notes": ["Of the 5.12 that the ions add to the mean permittivity, 1.89 comes from the vibration at 58 cm⁻¹ (kinetic energy 91% K) and 0.52 from that at 75 cm⁻¹ (91% K). The polar vibrations' mean frequency, weighted by what each adds and taken over inverse squares, is 81 cm⁻¹.", "The lowest optical vibration's kinetic energy is 50% K, 39% Cl and 11% Nb, and the highest one's 55% Cl and 45% Nb.", "Where the gap without exact exchange is narrow or closed, as it is here, HSE06's electronic permittivity can be far off.", "The structure's symmetry forbids piezoelectricity.", "For comparison, the crystal was relaxed again and calculated wholly in PBEsol, with a U of 3.9 eV on Mn. Its volume there is 3.0% smaller. Its gap on the k-mesh is then 1.07 eV. That gives a mean electronic permittivity of 5.00 and a static one of 10.4, with the lowest vibration at 54 cm⁻¹. That relaxation, and any run in PBEsol with phonons or Berry phases, count in this record's times, but not in its values.", "The remaining notes are on the crystal's structure and ground state.", "The magnetic order is undecided, since the lowest states are too close to rank with confidence. The spins lie 9.2 Å or more apart and hardly couple, so they would be paramagnetic at all but the lowest temperatures."]}, "run_times": {"this_property": ["r²SCAN+U finite-difference Γ-point phonons with their ground state (27 atoms, 50 k-points, spin-polarised): 23 min on 16 vCPUs (Intel Xeon).", "r²SCAN+U single point with Berry-phase polarisation, 28 runs (27 atoms, 4×4×4 k-mesh, spin-polarised): 34 s to 2.2 min each on 16 vCPUs, summing to 39 min.", "HSE06 single point (27 atoms, 16 k-points, spin-polarised): 45 s on 16 vCPUs (Intel Xeon).", "HSE06 DFPT permittivity and Born charges with their ground state (27 atoms, 16 k-points, further k-points of its own for the field's response, spin-polarised): 22 min on 32 vCPUs (Intel Xeon).", "PBEsol+U single point (27 atoms, 16 k-points, spin-polarised): 12 s on 4 vCPUs (AMD EPYC).", "PBEsol+U single point (27 atoms, 4×4×4 k-mesh, spin-polarised): 19 s on 16 vCPUs (AMD EPYC).", "PBEsol+U relaxation (27 atoms, 16 k-points, spin-polarised, 6 steps): 14 s on 16 vCPUs (AMD EPYC).", "PBEsol+U single point with band energies, 2 runs (27 atoms, 4×4×4 k-mesh, spin-polarised): 12 s (bands at 3 k-points) and 38 s (bands at 38 k-points) on 16 vCPUs (AMD EPYC).", "PBEsol+U DFPT Γ-point phonons, permittivity and Born charges with their ground state (27 atoms, 50 k-points, further k-points of its own for the field's response, spin-polarised): 9.8 min on 16 vCPUs (Intel Xeon).", "Together these used 31 vCPU-hours."]}}